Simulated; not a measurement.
{"formula": "C14H15N3OS2", "space_group": "P-1", "property": "spin–orbit splittings at the band edges", "method": {"name": "r²SCAN with spin–orbit coupling", "program": "dft", "known_error": "In our tests on 11 semiconductors with no atom heavier than tellurium, r²SCAN's split-off energies were typically 5% under the measured ones (in Carrier and Wei, arXiv:cond-mat/0403409), while its gaps are usually too narrow, and its spin splittings have had only one test against measurement (Sakano et al., arXiv:1205.3005)."}, "notes": ["The bands, and so the gap, were made self-consistent with spin–orbit coupling, with no atom moved.", "The crystal has an inversion, which with time reversal keeps every level twofold, so no band's spins are split.", "Coordinates of k are in the reciprocal axes of the conventional cell.", "The remaining notes are on the crystal's structure and ground state.", "In a crystal of molecules, the gap in r²SCAN+rVV10 was typically 35 to 45% narrower than by G₀W₀ in our tests."], "structure": {"cell": {"a": 4.478, "b": 12.277, "c": 13.276, "alpha": 66.5, "beta": 86.32, "gamma": 88.54}, "sites": [["C", "2i", 0.0406, 0.2871, 0.4105], ["C", "2i", 0.0535, 0.3551, 0.0963], ["C", "2i", 0.184, 0.7973, 0.7378], ["C", "2i", 0.1985, 0.1485, 0.1516], ["C", "2i", 0.1971, 0.7237, 0.1284], ["C", "2i", 0.209, 0.8457, 0.0619], ["C", "2i", 0.2684, 0.3652, 0.5317], ["C", "2i", 0.2631, 0.1508, 0.5838], ["C", "2i", 0.3293, 0.1775, 0.6828], ["C", "2i", 0.3787, 0.6445, 0.1033], ["C", "2i", 0.4098, 0.1918, 0.0567], ["C", "2i", 0.4032, 0.8874, 0.9696], ["C", "2i", 0.4209, 0.3145, 0.9896], ["C", "2i", 0.4575, 0.3032, 0.63], ["H", "2i", 0.0989, 0.584, 0.8859], ["H", "2i", 0.0684, 0.4061, 0.5535], ["H", "2i", 0.0428, 0.6904, 0.2005], ["H", "2i", 0.0674, 0.9071, 0.0834], ["H", "2i", 0.078, 0.0884, 0.6017], ["H", "2i", 0.1198, 0.1751, 0.7307], ["H", "2i", 0.3285, 0.7221, 0.7445], ["H", "2i", 0.3128, 0.8735, 0.7331], ["H", "2i", 0.3097, 0.7003, 0.3985], ["H", "2i", 0.3875, 0.433, 0.4612], ["H", "2i", 0.3699, 0.5501, 0.1542], ["H", "2i", 0.45, 0.3496, 0.6851], ["H", "2i", 0.4163, 0.981, 0.9167], ["H", "2i", 0.4599, 0.1161, 0.5527], ["H", "2i", 0.4827, 0.1125, 0.7356], ["O", "2i", 0.1624, 0.0442, 0.2155], ["N", "2i", 0.0286, 0.2378, 0.1676], ["N", "2i", 0.1821, 0.2682, 0.5011], ["N", "2i", 0.2381, 0.3952, 0.0113], ["S", "2i", -0.0071, 0.1524, 0.3917], ["S", "2i", 0.0781, 0.5798, 0.6741]], "relaxed_in": "r²SCAN+rVV10", "starting_structure": "a measured one from the Crystallography Open Database"}, "values": {"r²SCAN_gap_without_the_coupling_eV": 2.92, "r²SCAN_gap_with_the_coupling_eV": 2.92, "valence_top_at": "zone-boundary point k = (0, 0.5, 0)", "conduction_bottom_at": "zone-boundary point k = (0, 0.5, 0)", "valence_spin_splitting_meV": 0, "valence_spin_splitting_coefficient_α_eV_Å": 0, "conduction_spin_splitting_meV": 0, "conduction_spin_splitting_coefficient_α_eV_Å": 0}, "ground_state": {"method": "r²SCAN+rVV10", "program": "dft", "energy_above_hull_meV_per_atom": 184, "magnetic_order": "none"}, "notes_on_the_results": {"notes": ["Without the coupling, neither edge is a threefold level that lies clear of the other bands, so no split-off energy is given.", "The remaining notes are on the crystal's structure and ground state.", "Its volume ends 6% smaller than in the measured structure from which it began. The calculation leaves out thermal and zero-point expansion."]}, "run_times": {"this_property": ["r²SCAN single point, 2 runs (70 atoms): 8 s (16 k-points) and 18 s (72 k-points) on 16 vCPUs (AMD EPYC).", "r²SCAN single point with band energies, 2 runs (70 atoms, 16 k-points): 9 s (bands at 24 k-points) and 25 s (bands at 95 k-points) on 16 vCPUs (AMD EPYC).", "r²SCAN+SOC single point with band energies (70 atoms, 16 k-points, with a search for the band edges over many further k-points): 27 s on 16 vCPUs (AMD EPYC).", "Together these used 23 vCPU-minutes."]}}